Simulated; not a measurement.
{"formula": "MnInGaF6", "space_group": "P312", "property": "refractive index and optical absorption", "method": {"name": "r²SCAN+U by independent particles, moved to HSE06's gap, without excitons, local fields, phonons or spin–orbit coupling", "program": "dft", "known_error": "We have no test on magnets, and in our tests on 54 other crystals with direct gaps over 1.2 eV, it missed the refractive index measured below the gap by 3% on average."}, "notes": ["In a magnet one shift for all transitions is crude, and those within an ion's own shell, which colour many such crystals, are missing.", "Spin–orbit coupling, which is left out, may change the gap and this spectrum.", "The onsets share the error of HSE06's gap. We have no test on such salts of divalent manganese, and in our tests on ten ionic halides without moments, to which it gave 4 to 6 eV, HSE06 was 1.1 to 2.6 eV narrower than the measured band gap.", "Coordinates of k are in the reciprocal axes of the conventional cell.", "The remaining notes are on the crystal's structure and ground state.", "In our tests on five chlorides and bromides, the gap in r²SCAN with a U was up to 1.5 eV too narrow. We have tested no fluoride, whose gap may be several eV too narrow.", "r²SCAN+U can choose the wrong magnetic order, or give one to a crystal that really has none."], "caution": "The crystal's structure or ground state is in some doubt; see the notes after the results.", "structure": {"cell": {"a": 5.434, "c": 5.819}, "sites": [["Mn", "1a", 0, 0, 0], ["In", "1d", "1/3", "2/3", 0.5], ["Ga", "1e", "2/3", "1/3", 0], ["F", "6l", 0.3639, 0.0594, 0.8158]], "relaxed_in": "r²SCAN+U (U = 1.7 eV on Mn)", "starting_structure": "a calculated one from the Alexandria database"}, "values": {"refractive_index_at_long_wavelengths": 1.59, "electronic_permittivity": 2.54, "refractive_index_at_589_nm": 1.63, "refractive_index_at_589_nm_by_polarisation": {"across c": 1.63, "along c": 1.62}, "birefringence_at_long_wavelengths": 0.01, "birefringence_at_589_nm": 0.012, "abbe_number": 25, "onset_of_direct_absorption_at_1_per_μm_eV": 4.74, "onset_above_band_gap_eV": 0.41, "onset_of_direct_absorption_at_10_per_μm_eV": 4.98, "direct_absorption_at_589_nm_per_μm": 0, "efficiency_of_an_ideal_solar_cell_0.5_μm_thick_by_direct_absorption_percent": 0.0}, "ground_state": {"method": "r²SCAN+U", "program": "dft", "energy_above_hull_meV_per_atom": 32, "magnetic_order": "ferromagnetic", "kind_of_order_is_decided_in_this_method": false}, "notes_on_the_results": {"notes": ["Every transition is moved up by 0.81 eV, which makes the least direct gap 4.74 eV, as in HSE06. The band gap in HSE06 is 4.32 eV, and without phonons nothing is absorbed between the two.", "The transition across r²SCAN+U's least direct gap, at a point near k = (0.06, 0.01, 0.5), is allowed: its Kane energy 2|p|²/m is 1.87 eV, as a mean over polarisations (0.00 across c and 5.6 along c).", "Some polarisation reaches 1 per μm at 4.74 eV, and at 4.91 eV all of them do, a spread of 0.17 eV. By axis, it is first reached at 4.91 eV across c and 4.74 eV along c.", "Up to 12 eV, the mean ε₂, smoothed, has peaks of 2.9 at 5.6 eV, 2.5 at 6.8 eV, 1.3 at 8.9 eV and 1.6 at 10.2 eV.", "The remaining notes are on the crystal's structure and ground state.", "The magnetic order is undecided, since the lowest states are too close to rank with confidence.", "The gap depends on the order: in r²SCAN+U and on the same k-points, another state, with opposed spins and no net moment, has a gap that is 0.21 eV wider."]}, "run_times": {"this_property": ["HSE06 single point with band energies (9 atoms, 4×4×4 k-mesh, bands at 2 k-points, spin-polarised): 33 s on 16 vCPUs (AMD EPYC).", "r²SCAN+U single point with independent-particle optics, 2 runs (9 atoms, 392 k-points, spin-polarised): 83 s (1 k-point for the optics, 23 empty bands) and 10 min (36 empty bands) on 4 vCPUs (AMD EPYC).", "Together these used 55 vCPU-minutes."]}}